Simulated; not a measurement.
{"formula": "Ag12Au3Ga", "space_group": "P4/mmm", "property": "electric field gradients and quadrupole couplings", "method": {"name": "r²SCAN", "program": "dft", "known_error": "In our tests on 74 crystals, 83 quadrupole couplings of various elements lay typically 10% from the measured ones, and within 25% four times in five, though small ones can be far off."}, "notes": ["Spin–orbit coupling is left out, which can move the gradients at and beside Au. In our tests it moved some heavy elements' by next to nothing, and Bi's in Bi₂Se₃ by over half."], "caution": "Some of these results are doubtful; see the notes after them.", "values": {"sites": null}, "structure": {"cell": {"a": 4.107, "c": 16.339}, "sites": [["Ag", "1a", 0, 0, 0], ["Ag", "1b", 0, 0, 0.5], ["Ag", "2g", 0, 0, 0.2517], ["Ag", "4i", 0, 0.5, 0.1256], ["Ag", "4i", 0, 0.5, 0.3774], ["Au", "1c", 0.5, 0.5, 0], ["Au", "2h", 0.5, 0.5, 0.2508], ["Ga", "1d", 0.5, 0.5, 0.5]], "relaxed_in": "r²SCAN", "starting_structure": "a calculated one from the Alexandria database"}, "ground_state": {"method": "r²SCAN", "program": "dft", "energy_above_hull_meV_per_atom": 21, "magnetic_order": "none"}, "notes_on_the_results": {"notes": ["The gradients are for atoms at rest. Vzz is the tensor's principal value of largest size, in 10²¹ V/m², and η its asymmetry. C_Q is the size of eQVzz/h, for ¹⁹⁷Au, which has spin 3/2 and Q = +547 mb (Stone, IAEA, INDC(NDS)-0833, 2021). A site's number counts its element's sites in the structure's order. None is given as a value, since a gradient at Au didn't settle.", "The gradient at Au1 didn't settle, since its Vzz of about −0.28 changes by 0.88 on a coarser mesh of k-points.", "The gradient at Au2 didn't settle, since its Vzz of about +0.37 changes by 0.92 on a coarser mesh of k-points.", "Vzz at other sites: Ag1 +2.21, Ag2 −3.30, Ag3 +1.90, Ag4 +2.23, Ag5 −0.82, Ga −0.33.", "At another element's site that isn't called unsure, a coarser mesh of k-points may change the gradient by up to a quarter, or by 0.04 × 10²¹ V/m² where it is small."]}, "run_times": {"this_property": ["r²SCAN single point with electric field gradients (16 atoms, 676 k-points, 800 eV cutoff): 66 s on 16 vCPUs (Intel Xeon).", "r²SCAN single point with electric field gradients (16 atoms, 324 k-points, 800 eV cutoff): 2.5 min on 4 vCPUs (Intel Xeon).", "Together these used 27 vCPU-minutes."]}}